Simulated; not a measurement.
{"what": "Modifying a surface, as before an etch: added HF, on α-cristobalite SiO₂(101) with 4.9 F per nm²", "coverage": "2 HF molecules in the cell, which is 1.2 per nm², or 1/2 for each (1×1) cell of the unreconstructed face", "series": "The coverage changes, through 1, 2, 4, 6 and 8 in the cell.", "method": "Plane-wave PAW DFT in our DFT code, with a smooth cutoff centred on 570 eV, a Γ-centred 2×2 mesh, a dipole correction, and Gaussian smearing of 0.02 eV, extrapolated to zero. Slabs and gases were relaxed in r²SCAN+rVV10. RPBE, rev-vdW-DF2 and HSE06 are single points on the r²SCAN+rVV10 structures and lattice, and of those only rev-vdW-DF2 has dispersion. The cell keeps the untreated lattice, so a modified layer can be strained. Energies have no zero-point, thermal or spin–orbit terms, and none is a barrier. Each slab's energy had a search for lower electronic states, spin-polarised ones included (a lighter one in HSE06). Each gas is the lowest of a few shapes, in each functional's own lowest spin, which needn't be the measured ground state.", "starting_surface": "F₈H₈O₅₆Si₃₂, over 163.2 Å². The slab was cut from the bulk crystal, with two sheets of tetrahedra. Its lowest layers are held at the bulk's places, and their cut bonds are capped with H. Its top was annealed with the learned potential PET-MAD-S 1.6, and r²SCAN+rVV10 then chose among several forms.", "search": "Basin hopping with short anneals, on the learned potentials PET-MAD-XS and PET-MAD-S (1.6), which have no spin, tried 4,449 structures, with the added atoms on the surface, in its bonds and beneath it. From the lowest, 400 more were tried on another learned potential. In at least one round the lowest there didn't count, as part of its layer had come off or stood too high. The surface's own atoms could move, but none was added or lost. A structure didn't count if a molecule had come off (but for a hydride that hydrogen bonds hold), if two like added atoms had bonded, if one lay among the held atoms, or if it stood over 6 Å above the starting top. DFT calculated 20 of them and relaxed 20, with PET-MAD-S choosing the optimiser's steps. The lowest in this cell needn't be the real surface's form, nor one that it can reach.", "known_errors": "This surface's values haven't been checked against measurements. On elemental metals, r²SCAN+rVV10 overbound 14 measured adatoms by a mean 12% of their bonds (0.41 eV), and RPBE erred by 5%. Against nine measured enthalpies of reactions among main-group gases, the bare electronic energies were off by a mean 2% (0.16 eV) in r²SCAN+rVV10, 8% in RPBE, 5% in rev-vdW-DF2 and 2% in HSE06. Against four of tungsten's fluorides, which also lack spin–orbit coupling, r²SCAN+rVV10 overbound by a mean 7% (0.9 eV). Removal energies haven't been checked against measurements, and aren't etch rates. They can jump by several eV between coverages, with how well the hole heals. Of about 1,600 whose remaining atoms another calculation also reached, a fifth were over 10% lower with the rest in its lowest known form. RPBE's removal energies can be far below the others'. In one test each on Si, TiN and HfO₂, relaxing the slabs in RPBE at its own volume raised them by 1, 5 and 19% (up to 0.65 eV), which closed under a fifth of that difference. A second search, twice as hard and from another seed, ended over 0.05 eV a cell above or below the first in 3 of 78 plain overlayers, and in 33 of 76 rebuilt layers. Those 33 differed by a median 3% of the mean reaction energy (0.04 eV), and four by over 10%. On the same structures and one k-point, VASP differed from our DFT code by a mean 0.7% in both 173 reaction energies (0.01 eV) and 100 removal energies (0.03 eV). Lower structures can still have been missed. A rebuilt layer's shift of levels depends on the structure that its search ended in, which all the methods share. In 76 such layers a second search moved it by a mean 22% (0.24 eV) in r²SCAN+rVV10, and by up to 2 eV, with a change of sign. It moved 78 plain overlayers' shifts by a mean 4%, and seven of those by 0.05 to 0.5 eV.", "lowest_structure_in_r²SCAN+rVV10": "Back bonds broken in the cell: 2. Added atoms that lie beneath a neighbour, other than H on N, O or a halogen: 0. Atoms other than H, N, O, S and halogens that lie over 1.2 Å from the starting places that they best match: 1 Si (up to 1.5 Å). Still whole: 0 of the 2 HF. Formed, and still on the surface: 1 H₂O.", "reaction_energies_eV (negative is downhill)": [{"reaction": "HF(g) → HF(surface, split or whole)", "mean_from_the_starting_surface": {"r²SCAN+rVV10": -0.51, "RPBE": -0.16, "rev-vdW-DF2": -0.39, "HSE06": -0.31}, "methods_on_its_sign": "they agree", "mean_from_1_to_2_in_the_cell": {"r²SCAN+rVV10": -0.55, "RPBE": -0.07, "rev-vdW-DF2": -0.39, "HSE06": -0.32}}], "taking_off_an_atom": {"about": "The energy to take one atom of the surface into the gas, alone or with ligands from within 5 Å. PET-MAD-S ranked up to 12 unlike atoms that have enough within that reach, mostly with only their own and the nearest others, and DFT relaxed what the easiest of those left behind. That had no further search, so each value is an upper bound on its reaction's energy in this cell. A lone atom was taken from a modified site. Bonds and moves are net changes, since a like atom can drop into the hole. Only these products were tried.", "from_this_surface": [{"leaves_as": "SiF₄(g)", "its_unpaired_electrons_in_r²SCAN+rVV10": 0, "energy_eV": {"r²SCAN+rVV10": 2.83, "RPBE": 1.27, "rev-vdW-DF2": 2.3, "HSE06": 2.18}, "methods_on_the_sign": "they agree", "bonds_cut": {"Si–O": 3, "Si–F": 3}, "net_bonds_gained_by_the_rest": {"Si–O": 3}, "its_ligands": "It had 1 of its 4 ligands, and took 3 from other atoms.", "atoms_tried": 12, "largest_move_of_the_rest_Å": 2.57}, {"leaves_as": "H₂O(g)", "its_unpaired_electrons_in_r²SCAN+rVV10": 0, "energy_eV": {"r²SCAN+rVV10": 0.2, "RPBE": -0.31, "rev-vdW-DF2": 0.08, "HSE06": -0.03}, "methods_on_the_sign": "they disagree, though the two with dispersion agree", "its_ligands": "It had 2 of its 2 ligands already.", "atoms_tried": 4, "largest_move_of_the_rest_Å": 0.59}]}, "the_modified_layer": {"about": "All in r²SCAN+rVV10, as means over each group. For the surface's own atoms, two numbers are the values before and after the modification. Bonds are judged by distance. A back bond joins two of the starting surface's atoms, other than H and terminal groups, and counts as broken once it's 25% longer or another atom has gone into it. ICOHP (more negative for a stronger covalent bond, and not a bond energy) and the bond order ICOBI come from our DFT code's own, still provisional projection, and compare only between bonds of the same elements. Bader's charges are left out where their basins are in doubt. Löwdin's depend on the projection, and show only trends.", "added_atoms": [{"atoms": "2 F, bonded to 1 Si", "height_over_those_Å": 0.54, "Bader_charge_e": -0.87, "Löwdin_charge_e": -0.47, "F–Si": {"length_Å": 1.573, "ICOHP_eV": -9.14, "ICOBI": 0.67}}, {"atoms": "2 H, bonded to 1 O", "height_over_those_Å": 0.44, "Bader_charge_e": 0.59, "Löwdin_charge_e": 0.42, "H–O": {"length_Å": 0.96, "ICOHP_eV": -9.33, "ICOBI": 0.8}}], "lowest_and_highest_added_atom_over_the_starting_top_Å": [-2.54, 0.73], "mean_distance_to_the_nearest_like_added_atom_Å": {"F": 4.62, "H": 1.53}, "the_surface's_atoms": [{"atoms": "1 lifted O, bonded to 2 H of the added atoms", "rise_Å": 2.72, "Bader_charge_e": [-1.68, -1.18], "change_of_Löwdin_charge_e": 0.1, "back_bonds_an_atom": {"before": 2.0, "kept": 0.0, "broken": 2.0}}, {"atoms": "2 Si, bonded to 1 F of the added atoms", "rise_Å": 0.39, "Bader_charge_e": [3.37, 3.38], "change_of_Löwdin_charge_e": 0.07, "back_bonds_an_atom": {"before": 3.5, "kept": 2.5, "broken": 1.0}, "kept_back_bonds": {"to": "O", "length_Å": [1.612, 1.604], "ICOHP_eV": [-9.09, -9.26], "ICOBI": [0.759, 0.77]}}], "broken_back_bonds_in_the_cell": 2, "held_by_hydrogen_bonds_alone": {"H₂O": 1}}, "levels_eV": {"about": "The edges are the highest filled and lowest empty levels on the mesh, from the vacuum over the top face. The whole slab's are often states of its untreated back, so the upper half's take only levels with a third or more of their weight above about the starting slab's middle, and can jump by 1 eV or more as a level crosses that share. They are a thin slab's, which may be surface states, and aren't the bulk's ionisation energy or electron affinity.", "edges": {"r²SCAN+rVV10": {"before": {"whole_slab": [-9.39, -2.32], "upper_half": [-9.39, -2.32]}, "after": {"whole_slab": [-7.89, -2.1], "upper_half": [-7.89, -2.1]}}, "HSE06": {"before": {"whole_slab": [-10.29, -2.06], "upper_half": [-10.31, -2.06]}, "after": {"whole_slab": [-8.91, -1.85], "upper_half": [-8.91, -1.85]}}}, "rise_of_the_vacuum_level_over_the_held_atoms'_potential": {"r²SCAN+rVV10": -0.22, "RPBE": -0.21, "rev-vdW-DF2": -0.22, "HSE06": -0.22}}, "other_structures": {"others_that_r²SCAN+rVV10_relaxed_to_within_0.01_to_0.2_eV_a_cell": 5, "some_with_other_sites_or_bonds (which needn't be the next lowest)": [{"r²SCAN+rVV10_energy_above_this_one_eV_a_cell": 0.11, "added_atoms": "2 F bonded to 1 Si; 1 H bonded to 1 F; 1 H bonded to 1 O. Broken bonds of the surface's own: 2. New ones: 1."}, {"r²SCAN+rVV10_energy_above_this_one_eV_a_cell": 0.29, "added_atoms": "2 F bonded to 1 H; 2 H bonded to 1 F. Broken bonds of the surface's own: 0."}]}, "structure": {"about": "Relaxed in r²SCAN+rVV10, in Cartesian Å, and without its 40 deepest atoms.", "cell": [[12.857, 0.0, 0.0], [-2.052, 12.692, 0.0], [0.0, 0.0, 28.0]], "added": ["H 9.52 6.01 10.96", "H 9.28 7.51 10.81", "F 8.62 11.70 10.29", "F 9.14 7.92 7.69"], "others": ["F 8.49 9.22 10.56", "O 9.78 6.78 10.45", "F 3.31 2.18 10.21", "F -0.44 5.43 10.19", "F 4.98 11.65 10.18", "F 8.64 4.36 9.93", "F 5.09 7.83 9.85", "F 1.38 11.10 9.78", "F 12.52 1.55 9.77", "Si 8.74 10.35 9.50", "O 10.23 10.22 8.92", "O 1.22 6.88 8.86", "O 4.85 3.69 8.83", "O 8.52 0.52 8.80", "Si 3.52 2.78 8.78", "Si -0.15 6.03 8.77", "Si 5.16 12.28 8.75", "O 5.90 0.45 8.39", "Si 8.78 4.12 8.38", "O 2.22 3.64 8.37", "O 7.63 10.28 8.37", "Si 5.13 7.37 8.35", "Si 1.31 10.55 8.31", "Si 12.50 1.04 8.28", "O 11.51 6.98 8.27", "O 5.98 6.01 8.24", "O 2.23 9.24 8.20", "O 9.70 2.82 8.18", "O -1.46 12.45 8.13", "O -0.20 10.16 7.93", "O 11.00 0.61 7.85", "O 3.64 7.08 7.82", "Si -1.65 10.87 7.82", "Si 2.14 7.68 7.81", "O 7.30 3.82 7.80", "Si 5.82 4.46 7.80", "Si 9.53 1.27 7.79", "O -0.01 4.81 7.71", "O 3.66 1.59 7.70", "O 5.29 11.10 7.65", "O 9.46 5.36 7.63", "O 5.83 8.51 7.48", "Si 10.18 6.78 7.39", "Si 6.43 10.00 7.34", "O 0.20 2.22 7.33", "Si 1.00 3.62 7.32", "O 1.88 11.68 7.32", "Si 4.69 0.41 7.31", "O 10.59 10.65 6.34", "O 1.48 7.48 6.34", "O 5.17 4.31 6.33", "O 8.91 1.10 6.31", "O 10.61 6.95 5.84", "O 5.27 0.66 5.83", "O 6.96 10.18 5.83", "O 1.55 3.84 5.82", "O 6.68 5.85 4.87", "O 10.41 2.68 4.87", "O 2.95 9.02 4.86", "O -0.78 12.19 4.86", "Si 10.78 11.24 4.85", "Si 1.65 8.06 4.85", "Si 5.38 4.89 4.84", "Si 9.10 1.72 4.84"]}, "run_times": ["r²SCAN+rVV10 relaxation of the starting surface in our DFT code, with other functionals' single points (104 atoms): 578 s on 16 vCPUs (AMD EPYC).", "r²SCAN+rVV10 relaxations of a gas in our DFT code, with other functionals' single points, 3 runs (2 to 5 atoms): 69 to 1,851 s each on 8 vCPUs (AMD EPYC).", "relaxations with the treatment undone, on the learned potential PET-MAD-S (1.6): 88 s on 16 vCPUs (Intel Xeon).", "HSE06 single points in our DFT code, from r²SCAN+rVV10's states (104 atoms): 36 s on one H200.", "basin hopping on the learned potentials PET-MAD-XS and PET-MAD-S (1.6), 2 runs (108 atoms): 1,194 to 1,312 s each on 16 vCPUs (Intel Xeon).", "random changes to structures, with no calculation, 2 runs: 7 to 8 s each on 4 vCPUs (AMD EPYC).", "relaxations with a learned potential, and not DFT, 2 runs (108 atoms): 33 to 46 s each on one shared H100.", "r²SCAN+rVV10 relaxations of a coverage's candidates in our DFT code, with other functionals' single points (108 atoms): 3,435 s on 16 vCPUs (Intel Xeon).", "r²SCAN+rVV10 relaxations of the surfaces that products leave behind, in our DFT code, with other functionals' single points (103 atoms): 1,755 s on 16 vCPUs (Intel Xeon).", "HSE06 single points in our DFT code, from r²SCAN+rVV10's states (108 atoms): 2,750 s on 32 vCPUs (AMD EPYC 9755)."]}